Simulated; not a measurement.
{"formula": "CuHg2AlSe4", "space_group": "I-4", "property": "point defect", "of": {"defect": "Li on Hg's site", "site": ["Hg", "2c", 0, 0.5, 0.25]}, "method": {"name": "r²SCAN+rVV10 supercell at one k-point, searched from several starting structures in PBEsol, corrected for its size, and set against HSE06's band edges", "program": "VASP 6.6.1, with our DFT code for the band edges and the permittivity, and pydefect 0.10.1 for the correction", "known_error": "Twenty-four acceptors' levels were 0.26 eV from measured ones on average, and mostly too deep; formation energies were 0.5 eV off for Schottky and Frenkel pairs, nearly all in halides, and a like calculation of neutral oxygen vacancies was 0.8 eV off."}, "notes": ["Only the nearest neighbours are listed, so longer bonds may be left out.", "The remaining notes are on the crystal's structure and ground state.", "r²SCAN+rVV10 puts Cu's and Ag's filled d levels too high, so such a compound's gap is typically 0.6 to 1.1 eV too narrow, and can close."], "caution": "Some of these results are doubtful; see the notes after them.", "structure": {"cell": {"a": 5.887, "c": 11.466}, "sites": [["Cu", "2a", 0, 0, 0], ["Hg", "2b", 0, 0, 0.5], ["Hg", "2c", 0, 0.5, 0.25], ["Al", "2d", 0, 0.5, 0.75], ["Se", "8g", 0.21, 0.2506, 0.8758]], "relaxed_in": "r²SCAN+rVV10", "starting_structure": "a calculated one from the Alexandria database"}, "values": {"host_band_gap_eV": 0.87, "stable_charges": [0, -1], "transition_levels": [{"charges": "0/-1", "above_valence_band_eV": 0.02, "below_conduction_band_eV": 0.85, "kind": "shallow acceptor"}], "formation_energy_with_fermi_level_at_valence_band_top_eV": {"0": 0.69, "-1": 0.71}, "formation_energy_with_fermi_level_in_mid_gap_eV": 0.27, "growth_for_these_energies": {"favours_the_defect": "most", "chemical_potentials_from_elements_at_0_K_eV": {"Li": -2.43, "Hg": -0.51}, "in_equilibrium_with": ["the phases into which the crystal would decompose, in its place", "solid HgSe from the Materials Project", "solid CuAlSe₂ from the Materials Project", "solid Cu₂AlSe₃ from OQMD", "solid LiAlSe₂ from the Materials Project"]}}, "ground_state": {"method": "r²SCAN+rVV10", "program": "our DFT code", "energy_above_hull_meV_per_atom": 7, "magnetic_order": "none"}, "notes_on_the_results": {"notes": ["Charges from +1 to −1 were calculated, in a supercell of 48 atoms whose images lie 10.9 Å apart. There, at one mean-value k-point, away from Γ, VASP relaxed nine defect structures with PBEsol, and then, with r²SCAN+rVV10, the best at each charge that the defect held. A relaxation stops, often at its first step in the second functional, once it is predicted to gain under 4 meV more in the first or 8 meV in the second, and that gain is counted. One that runs out of steps may have up to 50 meV left. The size correction (after Kumagai and Oba) uses a static permittivity of 16.1 to 18.8 by axis, from our DFT code's perturbation theory with r²SCAN. That functional gives this crystal a direct gap of only 0.18 eV, so the permittivity is a rough one, from a coarse k-mesh that avoids the points of high symmetry. Of two sites it is on the one that is lowest at a charge of −1, by 0.06 eV in PBEsol. Its other charges were started only there, and on another site its levels may differ.", "Aligned by the mean electrostatic potential, HSE06's valence-band top lies 0.49 eV below r²SCAN+rVV10's, and its conduction-band bottom 0.23 eV above r²SCAN+rVV10's, whose gap is 0.16 eV with the supercell's settings. These values leave out spin–orbit coupling, which narrows the ground state's gap by 0.05 eV. Unless it is said below, a deep level stays put while those edges move, so its depth changes by that edge's shift.", "The level (0/−1) is shallow: no deeper state of its hole was found by a search that began in PBEsol, and a hydrogen-like model with a calculated band mass of 0.49 free-electron masses binds it by roughly 0.023 eV.", "At a charge of −1, it has 4 Se at 2.56 Å, where Hg had 4 Se at 2.68 Å.", "These energies put the crystal 7 meV per atom above its competing phases of other formulas, which is within the functional's error, so it is taken as level with them, which narrows the chemical potentials' range or fixes them.", "With the Fermi level less than 0.17 eV below the conduction-band bottom its energy is below zero, so it would form until it had pushed the Fermi level back."]}, "run_times": {"this_property": ["Our DFT code, r²SCAN single point, 2 runs (8 atoms): 8 s (4×4×4 k-mesh) and 17 s (200 k-points) on 4 vCPUs (AMD EPYC).", "Our DFT code, r²SCAN single point with band energies, 4 runs (8 atoms): from 13 s (128 k-points, bands at 3 k-points) to 29 s (128 k-points, bands at 97 k-points) on 4 vCPUs (AMD EPYC), summing to 69 s.", "Our DFT code, HSE06 single point with band energies, 2 runs (8 atoms, 75 k-points): 59 s (bands at 1 k-point) and 81 s (bands at 3 k-points) on 16 vCPUs (AMD EPYC).", "Our DFT code, HSE06 single point (8 atoms, 75 k-points): 58 s on 16 vCPUs (AMD EPYC).", "Our DFT code, r²SCAN DFPT permittivity and Born charges with their ground state (8 atoms, 4×4×4 k-mesh): 3.1 min on 16 vCPUs (AMD EPYC).", "Our DFT code, r²SCAN DFPT Γ-point phonons with their ground state (8 atoms, 4×4×4 k-mesh): 12 min on 16 vCPUs (AMD EPYC).", "pydefect, finite-size charge corrections, 8 runs: 2 to 3 s each on 4 vCPUs (Intel Xeon), summing to 17 s.", "Its runs, timed or not, include those on the perfect crystal, and any on an element, but not those behind its hull of competing phases."]}}